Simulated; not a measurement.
{"material": "amorphous Y₂O₃ on GaAs", "family": "amorphous oxides melted in DFT on cubic channels", "design": {"channel": "GaAs", "host": "Y", "guest": null, "share": 0.4, "nitrogen": 0}, "what": "one periodic stack of amorphous Y₂O₃ and GaAs(001), with two interfaces", "formula": "Ga48Y50As40O87", "method": "A stack is periodic, with two abrupt interfaces on GaAs(001), and has no native oxide, interlayer, hydrogen or fixed charge. Both of the channel's faces end in Ga. The insulator has just enough extra anions to take the electrons of the faces' cut bonds. The insulator was first melted and quenched between the faces by the learned potential PET-MAD. It was melted again by Langevin dynamics in r²SCAN (420 eV, Γ point, steps of 3 fs, every mass set to 25 u), for 3.6 ps at 4500 K, and cooled over 8.1 ps. The channel was held as the potential had left it, and its outer three planes were freed below 1100 K. Then r²SCAN relaxed it for up to about eight steps at one k-point, with the channel's inner planes held, and lined up the two sides by the potentials at their atoms. The insulator's edges are medians over 6 cells of the glass alone, which PET-MAD quenched and r²SCAN relaxed. They are from PBE0 with 1/ε∞ of exact exchange, in one snapshot of PET-MAD's zero-point and 300 K vibrations. The channel's edges are HSE06's at r²SCAN's lattice, with the valence edge raised as spin–orbit coupling raises r²SCAN's. The code is our DFT code, but for the channel's lattice and spin–orbit shift and the glass's ε∞, which are VASP's.", "check_against_measurements": {"summary": "This method failed its check, on eight pairs whose measured values were already known, all by internal photoemission in one group. The insulator's conduction edge over the channel's valence edge was 0.46 eV off about its mean miss (root mean square), where 0.35 was asked. The same stacks gave about 0.6 without the DFT melt, and one value for every pair would give 0.22. The edge lay 0.4 eV too low on silicon, on average, with ZrO₂'s 0.9 eV too low, and 0.4 eV too high on Ge and GaAs. Barriers for holes weren't scored. The channel's gap, which the barrier for electrons subtracts, is unchecked, as are the density, the permittivity and the bonds.", "properties": {}}, "caveats": ["The channel's faces keep much of the shape that the potential gave them. In trials, about three quarters of silicon's bonds to the insulator outlasted the DFT melt, and a third of Ge's and GaAs's. A silica-rich glass may melt only in part, as half or more of a silica layer's bonds outlasted it too.", "A stack has a gap if r²SCAN gives it over 0.3 eV at its one k-point. The others are averaged in, and the mean is unsound if they are the majority.", "By our own rule, a cell is partly crystallised if its cations' strongest Bragg peak is over half a perfect crystal's. Glassy ones have 0.15 to 0.4 of it, and some lie between.", "The hybrid's gaps of these glasses can miss those of real films by about 2 eV either way. Silica's is 9.9 eV against a measured 8.9 (Afanas'ev and Stesmans, 2000)."], "this_stack": {"electron_barrier_ev": 1.349, "hole_barrier_ev": 2.883, "r2scan_gap_at_one_k_point_ev": 1.693}, "mean_of_all_stacks": {"electron_barrier_ev": 1.444, "hole_barrier_ev": 2.788, "percent_with_a_gap": 100.0}, "partly_crystallised": false, "strongest_bragg_peak_of_the_cations": 0.445, "mean_atom_of_the_channel_faces": {"bonds_to_insulator_anions": 2.125, "bonds_to_insulator_cations": 0.0, "bonds_along_the_face": 0.0, "share_with_under_four_bonds": 0.0}, "largest_force_left_ev_angstrom": 0.059, "without_the_dft_melt": {"electron_barrier_ev": 1.649, "hole_barrier_ev": 2.583}, "share_of_face_bonds_that_outlasted_the_dft_melt": 0.53, "share_of_insulator_bonds_that_outlasted_it": 0.14, "oxygen_oxygen_bonds": 0, "structure_from_learned_potential": {"lattice_angstrom": [[11.336, 0.0, 0.0], [0.0, 11.336, 0.0], [0.0, 0.0, 32.81]], "sites_fractional": [["Ga", 0.9963, 0.9898, 0.4333], ["Ga", 0.2857, 0.284, 0.4373], ["Ga", 0.0293, 0.5043, 0.4346], ["Ga", 0.2177, 0.732, 0.4346], ["Ga", 0.5193, 0.0161, 0.4252], ["Ga", 0.7486, 0.2063, 0.4446], ["Ga", 0.4874, 0.4991, 0.4264], ["Ga", 0.7845, 0.7622, 0.4388], ["As", 0.1383, 0.374, 0.39], ["As", 0.3783, 0.1363, 0.3893], ["As", 0.1274, 0.8764, 0.3894], ["As", 0.3662, 0.633, 0.388], ["As", 0.638, 0.3704, 0.3958], ["As", 0.8803, 0.1273, 0.3913], ["As", 0.6358, 0.8655, 0.3915], ["As", 0.8828, 0.6199, 0.393], ["Ga", 0.0032, 0.2529, 0.3468], ["Ga", 0.2545, 0.0044, 0.3463], ["Ga", 0.9992, 0.7491, 0.3465], ["Ga", 0.2504, 0.5024, 0.3445], ["Ga", 0.509, 0.2576, 0.3471], ["Ga", 0.753, 0.9995, 0.347], ["Ga", 0.5023, 0.7522, 0.3462], ["Ga", 0.7514, 0.4982, 0.3486], ["As", 0.125, 0.125, 0.3023], ["As", 0.375, 0.375, 0.3023], ["As", 0.125, 0.625, 0.3023], ["As", 0.375, 0.875, 0.3023], ["As", 0.625, 0.125, 0.3023], ["As", 0.875, 0.375, 0.3023], ["As", 0.625, 0.625, 0.3023], ["As", 0.875, 0.875, 0.3023], ["Ga", 0.0, 0.0, 0.2591], ["Ga", 0.25, 0.25, 0.2591], ["Ga", 0.0, 0.5, 0.2591], ["Ga", 0.25, 0.75, 0.2591], ["Ga", 0.5, 0.0, 0.2591], ["Ga", 0.75, 0.25, 0.2591], ["Ga", 0.5, 0.5, 0.2591], ["Ga", 0.75, 0.75, 0.2591], ["As", 0.125, 0.375, 0.216], ["As", 0.375, 0.125, 0.216], ["As", 0.125, 0.875, 0.216], ["As", 0.375, 0.625, 0.216], ["As", 0.625, 0.375, 0.216], ["As", 0.875, 0.125, 0.216], ["As", 0.625, 0.875, 0.216], ["As", 0.875, 0.625, 0.216], ["Ga", 0.0, 0.25, 0.1728], ["Ga", 0.25, 0.0, 0.1728], ["Ga", 0.0, 0.75, 0.1728], ["Ga", 0.25, 0.5, 0.1728], ["Ga", 0.5, 0.25, 0.1728], ["Ga", 0.75, 0.0, 0.1728], ["Ga", 0.5, 0.75, 0.1728], ["Ga", 0.75, 0.5, 0.1728], ["As", 0.125, 0.125, 0.1296], ["As", 0.375, 0.375, 0.1296], ["As", 0.125, 0.625, 0.1296], ["As", 0.375, 0.875, 0.1296], ["As", 0.625, 0.125, 0.1296], ["As", 0.875, 0.375, 0.1296], ["As", 0.625, 0.625, 0.1296], ["As", 0.875, 0.875, 0.1296], ["Ga", 0.0021, 0.9962, 0.0838], ["Ga", 0.2452, 0.2538, 0.0855], ["Ga", 0.9993, 0.5035, 0.0844], ["Ga", 0.248, 0.7526, 0.0834], ["Ga", 0.492, 0.0061, 0.088], ["Ga", 0.744, 0.256, 0.0871], ["Ga", 0.496, 0.5006, 0.0844], ["Ga", 0.756, 0.7468, 0.0857], ["As", 0.1471, 0.3995, 0.0421], ["As", 0.3597, 0.1139, 0.0418], ["As", 0.127, 0.8678, 0.0321], ["As", 0.3783, 0.6328, 0.0385], ["As", 0.6122, 0.369, 0.04], ["As", 0.8706, 0.1305, 0.0454], ["As", 0.6279, 0.8865, 0.0493], ["As", 0.8647, 0.6171, 0.0378], ["Ga", 0.996, 0.2784, 0.0151], ["Ga", 0.2915, 0.961, 0.9886], ["Ga", 0.0116, 0.7138, 0.9925], ["Ga", 0.2601, 0.5564, 0.9796], ["Ga", 0.4867, 0.2324, 0.9993], ["Ga", 0.7103, 0.0365, 0.0056], ["Ga", 0.5165, 0.7685, 0.0034], ["Ga", 0.7471, 0.466, 0.9926], ["O", 0.5212, 0.7174, 0.6143], ["Y", 0.6357, 0.6322, 0.6606], ["O", 0.1097, 0.6021, 0.9612], ["O", 0.8872, 0.883, 0.4517], ["O", 0.9264, 0.5194, 0.8829], ["O", 0.8301, 0.0351, 0.8815], ["O", 0.6297, 0.1829, 0.803], ["Y", 0.9417, 0.6385, 0.6065], ["O", 0.2848, 0.3552, 0.7118], ["Y", 0.7613, 0.0806, 0.7543], ["O", 0.2762, 0.7358, 0.6292], ["O", 0.7674, 0.6982, 0.7078], ["O", 0.9981, 0.7626, 0.6632], ["O", 0.7795, 0.7126, 0.4924], ["O", 0.2996, 0.0319, 0.9357], ["Y", 0.9048, 0.9216, 0.8387], ["O", 0.7933, 0.9794, 0.9627], ["O", 0.2042, 0.2115, 0.478], ["O", 0.5553, 0.593, 0.881], ["O", 0.4679, 0.218, 0.6589], ["Y", 0.4301, 0.221, 0.5882], ["O", 0.6963, 0.2712, 0.7204], ["O", 0.1708, 0.5218, 0.5836], ["Y", 0.974, 0.6048, 0.7081], ["O", 0.9725, 0.4294, 0.4809], ["O", 0.3936, 0.3916, 0.4587], ["Y", 0.5464, 0.8821, 0.8304], ["O", 0.7009, 0.4655, 0.939], ["O", 0.6557, 0.3882, 0.8546], ["O", 0.5057, 0.8716, 0.5448], ["O", 0.2407, 0.2302, 0.6084], ["O", 0.5261, 0.5985, 0.4698], ["O", 0.4527, 0.5426, 0.6739], ["O", 0.5846, 0.8839, 0.8968], ["O", 0.1321, 0.6104, 0.4597], ["Y", 0.7531, 0.8237, 0.9291], ["O", 0.0871, 0.0809, 0.8987], ["Y", 0.127, 0.062, 0.5939], ["Y", 0.0221, 0.6897, 0.89], ["O", 0.9389, 0.4332, 0.7383], ["Y", 0.4541, 0.7206, 0.9135], ["O", 0.62, 0.1129, 0.4559], ["O", 0.6648, 0.4424, 0.5255], ["O", 0.1679, 0.631, 0.7173], ["Y", 0.5752, 0.0538, 0.519], ["Y", 0.8262, 0.5313, 0.5114], ["O", 0.7676, 0.9819, 0.6252], ["O", 0.5881, 0.1135, 0.9779], ["Y", 0.1716, 0.6364, 0.5275], ["O", 0.8599, 0.4865, 0.5738], ["Y", 0.4468, 0.2077, 0.8337], ["O", 0.4093, 0.8564, 0.9702], ["Y", 0.4844, 0.5889, 0.8162], ["O", 0.0698, 0.2721, 0.6684], ["Y", 0.9151, 0.8722, 0.5193], ["O", 0.2445, 0.9624, 0.5575], ["Y", 0.8656, 0.3184, 0.6845], ["O", 0.6846, 0.9954, 0.7038], ["Y", 0.8306, 0.1079, 0.5759], ["O", 0.3613, 0.5515, 0.9362], ["Y", 0.9344, 0.0937, 0.936], ["O", 0.106, 0.5888, 0.8392], ["O", 0.4167, 0.0187, 0.8493], ["O", 0.0935, 0.8335, 0.8498], ["O", 0.4764, 0.4097, 0.5829], ["O", 0.2537, 0.1928, 0.8554], ["O", 0.8916, 0.9155, 0.7407], ["Y", 0.0984, 0.3012, 0.7371], ["O", 0.2243, 0.9885, 0.6481], ["Y", 0.0587, 0.0164, 0.7503], ["Y", 0.7367, 0.2123, 0.8634], ["O", 0.6114, 0.7217, 0.9606], ["O", 0.9709, 0.976, 0.573], ["O", 0.2591, 0.7923, 0.4858], ["Y", 0.7408, 0.5511, 0.8742], ["Y", 0.4501, 0.7626, 0.4954], ["O", 0.7626, 0.5525, 0.805], ["Y", 0.6951, 0.3768, 0.5894], ["O", 0.9406, 0.7698, 0.9464], ["O", 0.9673, 0.6692, 0.7741], ["Y", 0.2288, 0.443, 0.8434], ["O", 0.0508, 0.0267, 0.4855], ["Y", 0.8299, 0.8692, 0.6778], ["O", 0.1334, 0.3616, 0.8955], ["Y", 0.4944, 0.0402, 0.9213], ["Y", 0.3297, 0.5285, 0.7266], ["Y", 0.1563, 0.7157, 0.7894], ["O", 0.1059, 0.3561, 0.8028], ["O", 0.8266, 0.2073, 0.4934], ["O", 0.5803, 0.7332, 0.7887], ["Y", 0.6925, 0.3704, 0.7843], ["O", 0.1748, 0.8632, 0.7456], ["Y", 0.5389, 0.3673, 0.6946], ["Y", 0.9531, 0.4917, 0.8064], ["O", 0.7954, 0.2352, 0.6286], ["Y", 0.4802, 0.4646, 0.5165], ["O", 0.0628, 0.2254, 0.9661], ["O", 0.3719, 0.6222, 0.5393], ["O", 0.4042, 0.283, 0.9535], ["Y", 0.6545, 0.8556, 0.5898], ["O", 0.5251, 0.4525, 0.758], ["O", 0.6772, 0.4471, 0.6541], ["O", 0.8627, 0.2966, 0.8177], ["Y", 0.0153, 0.2348, 0.4985], ["O", 0.4441, 0.9528, 0.4703], ["O", 0.4128, 0.3993, 0.8515], ["Y", 0.638, 0.1027, 0.6525], ["O", 0.7726, 0.7268, 0.6222], ["O", 0.9314, 0.1698, 0.7321], ["O", 0.8859, 0.3779, 0.9897], ["Y", 0.2699, 0.181, 0.675], ["Y", 0.079, 0.3642, 0.6093], ["O", 0.7366, 0.924, 0.8041], ["O", 0.9643, 0.4925, 0.6518], ["O", 0.5497, 0.1995, 0.8897], ["Y", 0.1782, 0.8091, 0.6797], ["Y", 0.3719, 0.5795, 0.6091], ["O", 0.1947, 0.1374, 0.7336], ["Y", 0.271, 0.0277, 0.4967], ["O", 0.6294, 0.1874, 0.572], ["O", 0.8959, 0.2544, 0.9019], ["O", 0.9972, 0.7044, 0.5442], ["Y", 0.0333, 0.2232, 0.8475], ["O", 0.0131, 0.2228, 0.565], ["O", 0.7448, 0.9592, 0.5392], ["O", 0.4058, 0.1376, 0.5297], ["O", 0.5176, 0.9923, 0.6175], ["Y", 0.2255, 0.2173, 0.9277], ["Y", 0.3731, 0.8815, 0.6002], ["Y", 0.9777, 0.4029, 0.9315], ["O", 0.8377, 0.753, 0.8706], ["O", 0.4038, 0.7556, 0.8504], ["Y", 0.2151, 0.9958, 0.8593], ["Y", 0.514, 0.4077, 0.9094], ["O", 0.3043, 0.576, 0.7912], ["Y", 0.7677, 0.7392, 0.7731], ["O", 0.0466, 0.0518, 0.8154]]}, "structure_after_r2scan_melt": {"lattice_angstrom": [[11.336, 0.0, 0.0], [0.0, 11.336, 0.0], [0.0, 0.0, 32.81]], "sites_fractional": [["Ga", 0.9916, 0.9808, 0.4349], ["Ga", 0.2686, 0.2794, 0.4354], ["Ga", 0.0195, 0.5249, 0.4343], ["Ga", 0.235, 0.7199, 0.4329], ["Ga", 0.5197, 0.0066, 0.4363], ["Ga", 0.7433, 0.2447, 0.4504], ["Ga", 0.4937, 0.4916, 0.4342], ["Ga", 0.7765, 0.7813, 0.4343], ["As", 0.12, 0.376, 0.3908], ["As", 0.3739, 0.1257, 0.3956], ["As", 0.1229, 0.8638, 0.3904], ["As", 0.3792, 0.6245, 0.3893], ["As", 0.6426, 0.3742, 0.3964], ["As", 0.8754, 0.1297, 0.3944], ["As", 0.6308, 0.8827, 0.3896], ["As", 0.8792, 0.6358, 0.3899], ["Ga", 0.9954, 0.2435, 0.347], ["Ga", 0.2503, 0.9946, 0.3491], ["Ga", 0.9997, 0.7518, 0.3436], ["Ga", 0.2489, 0.5018, 0.3454], ["Ga", 0.5, 0.2555, 0.3494], ["Ga", 0.7539, 0.0102, 0.3467], ["Ga", 0.5033, 0.7539, 0.3468], ["Ga", 0.7553, 0.5044, 0.3484], ["As", 0.125, 0.125, 0.3023], ["As", 0.375, 0.375, 0.3023], ["As", 0.125, 0.625, 0.3023], ["As", 0.375, 0.875, 0.3023], ["As", 0.625, 0.125, 0.3023], ["As", 0.875, 0.375, 0.3023], ["As", 0.625, 0.625, 0.3023], ["As", 0.875, 0.875, 0.3023], ["Ga", 0.0, 0.0, 0.2591], ["Ga", 0.25, 0.25, 0.2591], ["Ga", 0.0, 0.5, 0.2591], ["Ga", 0.25, 0.75, 0.2591], ["Ga", 0.5, 0.0, 0.2591], ["Ga", 0.75, 0.25, 0.2591], ["Ga", 0.5, 0.5, 0.2591], ["Ga", 0.75, 0.75, 0.2591], ["As", 0.125, 0.375, 0.216], ["As", 0.375, 0.125, 0.216], ["As", 0.125, 0.875, 0.216], ["As", 0.375, 0.625, 0.216], ["As", 0.625, 0.375, 0.216], ["As", 0.875, 0.125, 0.216], ["As", 0.625, 0.875, 0.216], ["As", 0.875, 0.625, 0.216], ["Ga", 0.0, 0.25, 0.1728], ["Ga", 0.25, 0.0, 0.1728], ["Ga", 0.0, 0.75, 0.1728], ["Ga", 0.25, 0.5, 0.1728], ["Ga", 0.5, 0.25, 0.1728], ["Ga", 0.75, 0.0, 0.1728], ["Ga", 0.5, 0.75, 0.1728], ["Ga", 0.75, 0.5, 0.1728], ["As", 0.125, 0.125, 0.1296], ["As", 0.375, 0.375, 0.1296], ["As", 0.125, 0.625, 0.1296], ["As", 0.375, 0.875, 0.1296], ["As", 0.625, 0.125, 0.1296], ["As", 0.875, 0.375, 0.1296], ["As", 0.625, 0.625, 0.1296], ["As", 0.875, 0.875, 0.1296], ["Ga", 0.005, 0.9939, 0.0848], ["Ga", 0.2434, 0.252, 0.0852], ["Ga", 0.9984, 0.499, 0.0825], ["Ga", 0.2566, 0.7392, 0.0829], ["Ga", 0.4956, 0.9985, 0.0851], ["Ga", 0.7474, 0.2504, 0.0894], ["Ga", 0.4958, 0.5001, 0.0808], ["Ga", 0.7497, 0.7508, 0.0846], ["As", 0.1349, 0.3829, 0.0381], ["As", 0.3563, 0.1117, 0.0416], ["As", 0.124, 0.8588, 0.0394], ["As", 0.3739, 0.6213, 0.0296], ["As", 0.6185, 0.3555, 0.0427], ["As", 0.87, 0.1248, 0.0441], ["As", 0.6194, 0.879, 0.0428], ["As", 0.8659, 0.6227, 0.038], ["Ga", 0.9749, 0.2723, 0.0061], ["Ga", 0.2706, 0.9581, 0.9944], ["Ga", 0.019, 0.7187, 0.9925], ["Ga", 0.2478, 0.5329, 0.966], ["Ga", 0.5, 0.215, 1.0], ["Ga", 0.7172, 0.0309, 0.0009], ["Ga", 0.4904, 0.7753, 0.9916], ["Ga", 0.7502, 0.4684, 0.0011], ["O", 0.0347, 0.9081, 0.7435], ["Y", 0.5389, 0.5056, 0.5877], ["O", 0.1008, 0.6044, 0.9626], ["O", 0.6834, 0.905, 0.5667], ["O", 0.1509, 0.7815, 0.8633], ["O", 0.0861, 0.0484, 0.6504], ["O", 0.7354, 0.8184, 0.8772], ["Y", 0.0441, 0.9824, 0.5868], ["O", 0.7152, 0.3904, 0.7034], ["Y", 0.0832, 0.3897, 0.7674], ["O", 0.1999, 0.1459, 0.72], ["O", 0.259, 0.5433, 0.8431], ["O", 0.653, 0.5667, 0.8659], ["O", 0.8667, 0.8993, 0.4625], ["O", 0.1927, 0.9769, 0.8078], ["Y", 0.8286, 0.7782, 0.752], ["O", 0.7805, 0.9814, 0.9525], ["O", 0.1578, 0.0994, 0.5518], ["O", 0.1878, 0.0156, 0.949], ["O", 0.9422, 0.709, 0.7018], ["Y", 0.2703, 0.7243, 0.5986], ["O", 0.6293, 0.6524, 0.5553], ["O", 0.734, 0.4395, 0.574], ["Y", 0.0595, 0.5654, 0.6918], ["O", 0.8547, 0.1834, 0.489], ["O", 0.4069, 0.3618, 0.4563], ["Y", 0.3222, 0.5748, 0.779], ["O", 0.588, 0.7694, 0.9464], ["O", 0.4528, 0.328, 0.8721], ["O", 0.947, 0.5469, 0.4839], ["O", 0.6817, 0.8846, 0.7839], ["O", 0.7078, 0.6036, 0.6448], ["O", 0.1857, 0.5717, 0.5492], ["O", 0.9817, 0.9939, 0.8844], ["O", 0.4527, 0.5832, 0.4821], ["Y", 0.7185, 0.6558, 0.9186], ["O", 0.6626, 0.4996, 0.9538], ["Y", 0.0631, 0.086, 0.7671], ["Y", 0.7914, 0.2822, 0.7545], ["O", 0.8901, 0.8857, 0.6177], ["Y", 0.2703, 0.3506, 0.851], ["O", 0.6275, 0.1134, 0.4622], ["O", 0.4163, 0.5694, 0.7141], ["O", 0.4458, 0.7042, 0.8192], ["Y", 0.5228, 0.749, 0.5083], ["Y", 0.0469, 0.1954, 0.5062], ["O", 0.4153, 0.3709, 0.5486], ["O", 0.5953, 0.1076, 0.9729], ["Y", 0.0671, 0.6885, 0.5163], ["O", 0.9898, 0.3267, 0.5553], ["Y", 0.1129, 0.7915, 0.7874], ["O", 0.3766, 0.9028, 0.8661], ["Y", 0.4979, 0.4332, 0.9261], ["O", 0.4377, 0.1173, 0.7981], ["Y", 0.7617, 0.0125, 0.5104], ["O", 0.2085, 0.3344, 0.6212], ["Y", 0.8013, 0.2726, 0.5528], ["O", 0.3963, 0.8448, 0.5585], ["Y", 0.6204, 0.5805, 0.705], ["O", 0.1878, 0.4047, 0.9301], ["Y", 0.9719, 0.0074, 0.9507], ["O", 0.7075, 0.6301, 0.7659], ["O", 0.3154, 0.3781, 0.7853], ["O", 0.8078, 0.9206, 0.7036], ["O", 0.1628, 0.5843, 0.457], ["O", 0.2936, 0.777, 0.7617], ["O", 0.1746, 0.4014, 0.706], ["Y", 0.6211, 0.9618, 0.7148], ["O", 0.4018, 0.1104, 0.5312], ["Y", 0.7826, 0.4241, 0.6406], ["Y", 0.7885, 0.9675, 0.8325], ["O", 0.3896, 0.8825, 0.9686], ["O", 0.9764, 0.2435, 0.7309], ["O", 0.9723, 0.4284, 0.6513], ["Y", 0.3535, 0.2221, 0.7498], ["Y", 0.2977, 0.4787, 0.5015], ["O", 0.655, 0.153, 0.729], ["Y", 0.5224, 0.2434, 0.5066], ["O", 0.574, 0.7703, 0.7044], ["O", 0.1295, 0.5916, 0.7611], ["Y", 0.2043, 0.9751, 0.8783], ["O", 0.0947, 0.0287, 0.4739], ["Y", 0.2908, 0.0298, 0.6712], ["O", 0.028, 0.2006, 0.9582], ["Y", 0.609, 0.9502, 0.9199], ["Y", 0.3809, 0.9281, 0.7971], ["Y", 0.9639, 0.7738, 0.8823], ["O", 0.9019, 0.1125, 0.8085], ["O", 0.6914, 0.3537, 0.495], ["O", 0.6978, 0.3166, 0.8133], ["Y", 0.3861, 0.7668, 0.7015], ["O", 0.6994, 0.7141, 0.4775], ["Y", 0.5012, 0.0024, 0.579], ["Y", 0.003, 0.1894, 0.859], ["O", 0.1526, 0.6052, 0.6376], ["Y", 0.2952, 0.2193, 0.5734], ["O", 0.9689, 0.8101, 0.9482], ["O", 0.2298, 0.7841, 0.4841], ["O", 0.3698, 0.5748, 0.9286], ["Y", 0.7748, 0.5547, 0.5153], ["O", 0.7641, 0.2279, 0.6264], ["O", 0.3669, 0.0978, 0.6164], ["O", 0.9279, 0.35, 0.8781], ["Y", 0.9772, 0.8867, 0.68], ["O", 0.4652, 0.9149, 0.4785], ["O", 0.4115, 0.2957, 0.9618], ["Y", 0.595, 0.2323, 0.6714], ["O", 0.1328, 0.8373, 0.5589], ["O", 0.6446, 0.1388, 0.55], ["O", 0.8845, 0.3904, 0.9804], ["Y", 0.351, 0.4418, 0.664], ["Y", 0.0796, 0.4619, 0.594], ["O", 0.5401, 0.4073, 0.6425], ["O", 0.8869, 0.0703, 0.5588], ["O", 0.412, 0.965, 0.722], ["Y", 0.6307, 0.7106, 0.8199], ["Y", 0.0839, 0.2551, 0.6743], ["O", 0.9162, 0.7998, 0.8138], ["Y", 0.2678, 0.9494, 0.5131], ["O", 0.2764, 0.8432, 0.6527], ["O", 0.6488, 0.0588, 0.8659], ["O", 0.901, 0.653, 0.5569], ["Y", 0.2226, 0.2192, 0.9499], ["O", 0.2042, 0.2996, 0.4867], ["O", 0.3984, 0.5978, 0.6208], ["O", 0.5952, 0.0378, 0.6472], ["O", 0.1217, 0.2492, 0.81], ["Y", 0.9957, 0.4527, 0.9291], ["Y", 0.764, 0.0373, 0.6129], ["Y", 0.8078, 0.4555, 0.8389], ["O", 0.9076, 0.4281, 0.7847], ["O", 0.8983, 0.5942, 0.8967], ["Y", 0.3277, 0.6961, 0.8741], ["Y", 0.5616, 0.2031, 0.8374], ["O", 0.4143, 0.2673, 0.6918], ["Y", 0.7701, 0.7318, 0.5968], ["O", 0.1959, 0.1798, 0.8856]]}, "structure_after_r2scan": {"lattice_angstrom": [[11.336, 0.0, 0.0], [0.0, 11.336, 0.0], [0.0, 0.0, 32.81]], "sites_fractional": [["Ga", 0.994, 0.9866, 0.4354], ["Ga", 0.2702, 0.2813, 0.436], ["Ga", 0.0211, 0.5286, 0.4353], ["Ga", 0.2363, 0.7269, 0.4331], ["Ga", 0.5221, 0.0121, 0.436], ["Ga", 0.7408, 0.2513, 0.45], ["Ga", 0.4897, 0.4973, 0.4364], ["Ga", 0.7738, 0.7868, 0.4351], ["As", 0.1229, 0.3782, 0.3915], ["As", 0.3749, 0.1269, 0.3953], ["As", 0.1222, 0.8673, 0.3904], ["As", 0.3803, 0.6276, 0.3895], ["As", 0.6363, 0.381, 0.3963], ["As", 0.8751, 0.1323, 0.3943], ["As", 0.6327, 0.8848, 0.3892], ["As", 0.8806, 0.638, 0.3915], ["Ga", 0.9984, 0.2474, 0.3475], ["Ga", 0.2497, 0.9997, 0.3484], ["Ga", 0.001, 0.7519, 0.3445], ["Ga", 0.2501, 0.5017, 0.3464], ["Ga", 0.504, 0.2543, 0.3496], ["Ga", 0.7588, 0.0092, 0.3466], ["Ga", 0.5055, 0.755, 0.3464], ["Ga", 0.7542, 0.5042, 0.3483], ["As", 0.125, 0.125, 0.3023], ["As", 0.375, 0.375, 0.3023], ["As", 0.125, 0.625, 0.3023], ["As", 0.375, 0.875, 0.3023], ["As", 0.625, 0.125, 0.3023], ["As", 0.875, 0.375, 0.3023], ["As", 0.625, 0.625, 0.3023], ["As", 0.875, 0.875, 0.3023], ["Ga", 0.0, 0.0, 0.2591], ["Ga", 0.25, 0.25, 0.2591], ["Ga", 0.0, 0.5, 0.2591], ["Ga", 0.25, 0.75, 0.2591], ["Ga", 0.5, 0.0, 0.2591], ["Ga", 0.75, 0.25, 0.2591], ["Ga", 0.5, 0.5, 0.2591], ["Ga", 0.75, 0.75, 0.2591], ["As", 0.125, 0.375, 0.216], ["As", 0.375, 0.125, 0.216], ["As", 0.125, 0.875, 0.216], ["As", 0.375, 0.625, 0.216], ["As", 0.625, 0.375, 0.216], ["As", 0.875, 0.125, 0.216], ["As", 0.625, 0.875, 0.216], ["As", 0.875, 0.625, 0.216], ["Ga", 0.0, 0.25, 0.1728], ["Ga", 0.25, 0.0, 0.1728], ["Ga", 0.0, 0.75, 0.1728], ["Ga", 0.25, 0.5, 0.1728], ["Ga", 0.5, 0.25, 0.1728], ["Ga", 0.75, 0.0, 0.1728], ["Ga", 0.5, 0.75, 0.1728], ["Ga", 0.75, 0.5, 0.1728], ["As", 0.125, 0.125, 0.1296], ["As", 0.375, 0.375, 0.1296], ["As", 0.125, 0.625, 0.1296], ["As", 0.375, 0.875, 0.1296], ["As", 0.625, 0.125, 0.1296], ["As", 0.875, 0.375, 0.1296], ["As", 0.625, 0.625, 0.1296], ["As", 0.875, 0.875, 0.1296], ["Ga", 0.0025, 0.9962, 0.0851], ["Ga", 0.2435, 0.2534, 0.0847], ["Ga", 0.0025, 0.4984, 0.0831], ["Ga", 0.2565, 0.741, 0.0825], ["Ga", 0.4975, 0.999, 0.0861], ["Ga", 0.7489, 0.2505, 0.088], ["Ga", 0.4964, 0.5002, 0.0822], ["Ga", 0.7512, 0.7497, 0.0846], ["As", 0.1373, 0.3852, 0.0385], ["As", 0.3605, 0.1132, 0.0419], ["As", 0.1224, 0.8626, 0.0388], ["As", 0.3786, 0.622, 0.0307], ["As", 0.6194, 0.3584, 0.0421], ["As", 0.8733, 0.1285, 0.0432], ["As", 0.6233, 0.877, 0.0431], ["As", 0.8703, 0.6236, 0.0376], ["Ga", 0.981, 0.2754, 0.0032], ["Ga", 0.2706, 0.9585, 0.9952], ["Ga", 0.0188, 0.7243, 0.9913], ["Ga", 0.2528, 0.5354, 0.9692], ["Ga", 0.5035, 0.2148, 0.9995], ["Ga", 0.7199, 0.0305, 0.0032], ["Ga", 0.4959, 0.778, 0.9916], ["Ga", 0.7562, 0.4685, 0.9999], ["O", 0.1161, 0.9525, 0.7272], ["Y", 0.5391, 0.5082, 0.5817], ["O", 0.1071, 0.6114, 0.9643], ["O", 0.6837, 0.922, 0.5675], ["O", 0.1594, 0.7823, 0.8692], ["O", 0.0858, 0.0702, 0.6481], ["O", 0.75, 0.8271, 0.8765], ["Y", 0.0445, 0.9924, 0.5863], ["O", 0.7304, 0.4062, 0.7033], ["Y", 0.1012, 0.4117, 0.7684], ["O", 0.2222, 0.1775, 0.7188], ["O", 0.2579, 0.522, 0.8389], ["O", 0.6732, 0.5785, 0.8664], ["O", 0.8665, 0.9042, 0.4627], ["O", 0.1915, 0.9857, 0.8096], ["Y", 0.8086, 0.7888, 0.7513], ["O", 0.7897, 0.987, 0.9542], ["O", 0.1619, 0.1085, 0.5527], ["O", 0.1917, 0.0182, 0.9492], ["O", 0.9769, 0.7532, 0.7169], ["Y", 0.2721, 0.7361, 0.5993], ["O", 0.6266, 0.6679, 0.5575], ["O", 0.7439, 0.4638, 0.5726], ["Y", 0.058, 0.5882, 0.6909], ["O", 0.8521, 0.1941, 0.4888], ["O", 0.4056, 0.3636, 0.4569], ["Y", 0.336, 0.5809, 0.7775], ["O", 0.5965, 0.7777, 0.9462], ["O", 0.4771, 0.3364, 0.8711], ["O", 0.9452, 0.5546, 0.4842], ["O", 0.6781, 0.896, 0.7885], ["O", 0.7602, 0.639, 0.6523], ["O", 0.1851, 0.5812, 0.5483], ["O", 0.9943, 0.9963, 0.8846], ["O", 0.4583, 0.58, 0.4868], ["Y", 0.7359, 0.6661, 0.9205], ["O", 0.6715, 0.5066, 0.9532], ["Y", 0.0872, 0.1112, 0.7667], ["Y", 0.8078, 0.305, 0.7544], ["O", 0.8898, 0.9084, 0.622], ["Y", 0.3004, 0.3291, 0.8408], ["O", 0.6276, 0.1213, 0.464], ["O", 0.4287, 0.5924, 0.7121], ["O", 0.4481, 0.6735, 0.8226], ["Y", 0.5183, 0.758, 0.5092], ["Y", 0.0462, 0.2006, 0.5087], ["O", 0.4169, 0.3719, 0.5492], ["O", 0.5962, 0.1021, 0.9738], ["Y", 0.0708, 0.6999, 0.5149], ["O", 0.9917, 0.3392, 0.5554], ["Y", 0.1121, 0.8029, 0.7717], ["O", 0.3856, 0.8987, 0.8621], ["Y", 0.5048, 0.4388, 0.9257], ["O", 0.4237, 0.1492, 0.8058], ["Y", 0.7615, 0.0224, 0.5098], ["O", 0.2112, 0.3531, 0.6208], ["Y", 0.8006, 0.2891, 0.5516], ["O", 0.401, 0.8535, 0.5588], ["Y", 0.6298, 0.5914, 0.703], ["O", 0.193, 0.4078, 0.9369], ["Y", 0.9812, 0.0063, 0.951], ["O", 0.6985, 0.6375, 0.7671], ["O", 0.335, 0.3825, 0.776], ["O", 0.8183, 0.9591, 0.7152], ["O", 0.1634, 0.5907, 0.4574], ["O", 0.311, 0.7881, 0.7644], ["O", 0.1757, 0.434, 0.7032], ["Y", 0.6251, 0.9937, 0.7154], ["O", 0.4045, 0.1118, 0.5353], ["Y", 0.7916, 0.4492, 0.6387], ["Y", 0.8067, 0.9763, 0.8314], ["O", 0.3872, 0.8791, 0.97], ["O", 0.9919, 0.2617, 0.7313], ["O", 0.9811, 0.4413, 0.6512], ["Y", 0.3981, 0.2266, 0.7432], ["Y", 0.2942, 0.4783, 0.5034], ["O", 0.6209, 0.1874, 0.7328], ["Y", 0.5221, 0.2469, 0.5078], ["O", 0.5984, 0.7939, 0.7055], ["O", 0.144, 0.6087, 0.758], ["Y", 0.217, 0.971, 0.8797], ["O", 0.0955, 0.0351, 0.4761], ["Y", 0.2693, 0.03, 0.6755], ["O", 0.0322, 0.204, 0.9544], ["Y", 0.6293, 0.9588, 0.9197], ["Y", 0.3773, 0.952, 0.798], ["Y", 0.9736, 0.7809, 0.8783], ["O", 0.9223, 0.1178, 0.8069], ["O", 0.6867, 0.3593, 0.4962], ["O", 0.7194, 0.3268, 0.8133], ["Y", 0.4064, 0.7905, 0.7063], ["O", 0.6936, 0.7231, 0.4787], ["Y", 0.4979, 0.0088, 0.5826], ["Y", 0.0199, 0.1936, 0.86], ["O", 0.1464, 0.626, 0.6367], ["Y", 0.2956, 0.2236, 0.5781], ["O", 0.9649, 0.8086, 0.9465], ["O", 0.2367, 0.792, 0.484], ["O", 0.3704, 0.5767, 0.9293], ["Y", 0.7758, 0.5754, 0.5152], ["O", 0.7709, 0.2536, 0.6235], ["O", 0.3614, 0.0975, 0.6206], ["O", 0.942, 0.3568, 0.8767], ["Y", 0.9746, 0.9223, 0.6833], ["O", 0.4656, 0.9243, 0.4784], ["O", 0.4207, 0.2969, 0.96], ["Y", 0.6066, 0.2649, 0.6702], ["O", 0.1402, 0.8464, 0.5591], ["O", 0.6482, 0.1518, 0.5533], ["O", 0.8889, 0.3932, 0.9781], ["Y", 0.3469, 0.4677, 0.6639], ["Y", 0.0832, 0.473, 0.5933], ["O", 0.5776, 0.451, 0.643], ["O", 0.8956, 0.0832, 0.5565], ["O", 0.4207, 0.992, 0.7253], ["Y", 0.627, 0.7179, 0.8234], ["Y", 0.0947, 0.278, 0.6746], ["O", 0.9302, 0.8201, 0.8067], ["Y", 0.2706, 0.9592, 0.5137], ["O", 0.2998, 0.8464, 0.655], ["O", 0.6681, 0.0705, 0.8665], ["O", 0.8986, 0.685, 0.5538], ["Y", 0.2313, 0.2228, 0.9479], ["O", 0.2013, 0.3053, 0.4882], ["O", 0.3919, 0.5906, 0.612], ["O", 0.6119, 0.0611, 0.6504], ["O", 0.1322, 0.2628, 0.8097], ["Y", 0.0059, 0.4591, 0.9288], ["Y", 0.7642, 0.062, 0.61], ["Y", 0.8255, 0.4686, 0.8404], ["O", 0.9184, 0.4481, 0.7826], ["O", 0.9114, 0.6001, 0.8927], ["Y", 0.3219, 0.6789, 0.8733], ["Y", 0.5829, 0.2157, 0.8365], ["O", 0.4255, 0.3033, 0.6838], ["Y", 0.7716, 0.7554, 0.5965], ["O", 0.2128, 0.1815, 0.8837]]}, "definitions": "The barrier for holes is the channel's valence edge less the insulator's, and that for electrons is the insulator's conduction edge less the channel's. By our own rule, the glass's valence edge passes over one filled level for every 20 anions, which in oxides usually puts it 0.2 to 0.7 eV under the highest, and with nitrogen can put it further. Its conduction edge passes over up to as many empty levels that are spread over fewer than ten atoms.", "run_times": ["r²SCAN and HSE06 on the channel's crystal in our DFT code (8 atoms): 46 s on 16 vCPUs (Intel Xeon).", "melt, quench and vibrations of the glass with PET-MAD, 6 runs (100 atoms): 794 to 1,457 s each on 4 vCPUs (AMD EPYC, Intel Xeon).", "r²SCAN relaxation of the glass in our DFT code, 6 runs (100 atoms): 71 to 793 s each on 16 vCPUs (AMD EPYC, Intel Xeon).", "levels of the glass in our DFT code, once with HSE06 and twice with dielectric-dependent PBE0, 6 runs (100 atoms): 268 to 374 s each on 16 vCPUs (AMD EPYC, Intel Xeon).", "melt and quench of the insulator on the channel with PET-MAD, 4 runs (225 atoms): 524 to 1,067 s each on 16 vCPUs (AMD EPYC, Intel Xeon).", "r²SCAN dynamics of the stack in our DFT code, 156 runs (225 atoms): 724 to 4,167 s each on 16 vCPUs (AMD EPYC, Intel Xeon).", "r²SCAN relaxation of the stack in our DFT code, 8 runs (225 atoms): 212 to 365 s each on 16 vCPUs (AMD EPYC, Intel Xeon)."]}